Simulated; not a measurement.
{"formula": "HoRh2", "space_group": "Fd-3m", "property": "relaxed structure and ground state", "method": {"name": "r²SCAN+rVV10", "program": "our DFT code", "in_general": "The crystal is relaxed with density functional theory in our DFT code, a plane-wave PAW code, using r²SCAN+rVV10, with spin. That is r²SCAN, a meta-GGA functional, with the nonlocal rVV10 term for dispersion forces. DFT starts from a learned potential's guess (PET-MAD or PET-OMat) where that lies near the starting structure, and from the starting structure too where the guess goes far. A few collinear magnetic orders are tried wherever a moment survives, and the relaxation keeps the starting symmetry unless such an order lowers it. All this is at 0 K, for perfectly ordered crystals, without zero-point energy, spin–orbit coupling or a Hubbard U.", "caveats": ["Holding 4f in the core leaves false steps in formation energy. Beyond La's own error against measurement, our sesquioxides in plain r²SCAN are bound too weakly by 0.4 eV for each Pr, 0.25 for Nd and 0.1 for Sm, and too strongly by up to 0.1 for Tb to Er and 0.2 for Tm.", "The steps are smaller in alloys. The energy above competing phases mostly cancels these steps. A frozen 4f shell overstates the lanthanides' contraction. In our r²SCAN tests against measured cells, insulators' volumes were typically 2% too large with Pr or Nd and 1 to 2% too small with Dy to Tm, against 0.5% too large with Y, La or Lu.", "Our PAW files hold the 4f electrons of Ho in the core, as those of a trivalent ion, so its 4f moments and levels are left out unless a method treats that shell by name."]}, "notes": ["Ho is calculated as trivalent, with its 4f electrons held in the core, so their moment and levels are left out. Its PAW file is pslibrary's, regenerated by Quantum ESPRESSO 7.5's atomic code with an added f projector that was set by agreement with VASP.", "Holding 4f in the core leaves false steps in formation energy. Beyond La's own error against measurement, our sesquioxides in plain r²SCAN are bound too weakly by 0.4 eV for each Pr, 0.25 for Nd and 0.1 for Sm, and too strongly by up to 0.1 for Tb to Er and 0.2 for Tm. Gd's and Lu's, with 4f in the valence, are 0.15 and 0.2 too weak on that scale. The steps are smaller in alloys. The energy above competing phases mostly cancels these steps. A frozen 4f shell overstates the lanthanides' contraction. In our r²SCAN tests against measured cells, insulators' volumes were typically 2% too large with Pr or Nd and 1 to 2% too small with Dy to Tm, against 0.5% too large with Y, La or Lu."], "values": {"volume_Å3_per_atom": 17.1, "density_g_per_cm3": 12.0, "band_gap_eV": 0.0, "magnetic_order_without_4f_moments": "none"}, "structure": {"origin_choice": 2, "cell": {"a": 7.431}, "sites": [["Ho", "8a", 0.125, 0.125, 0.125], ["Rh", "16d", 0.5, 0.5, 0.5]], "relaxed_in": "r²SCAN+rVV10", "starting_structure": "a measured one from the Crystallography Open Database", "before_relaxation": {"space_group": "Fd-3m", "origin_choice": 2, "cell": {"a": 7.425}, "sites": [["Ho", "8a", 0.125, 0.125, 0.125], ["Rh", "16d", 0.5, 0.5, 0.5]]}}, "measured": ["Measured at an unlisted temperature: a = 7.425 Å (Loebich and Raub, Journal of the Less-Common Metals 46, 1, 1976; COD 1522391). The relaxed volume is 0.2% larger."], "notes_on_the_results": {"notes": ["Relaxed HoRh₂: space group Fd-3m, 6 atoms in the primitive cell, 17.10 Å³ per atom, 12.00 g/cm³", "Neighbours: Ho has 12 Rh at 3.08 Å and 4 Ho at 3.22 Å. Rh has 6 Rh at 2.63 Å and 6 Ho at 3.08 Å [icosahedron].", "Formation energy: −0.821 eV per atom, from hcp Ho (space group P6_3/mmc; taken without spin, though weak 5d moments would lower it by about 20 meV per atom) and fcc Rh (space group Fm-3m).", "Magnetism: no moments. No lower state came from starting with parallel spins. Ho's 4f moment is left out, since its 4f electrons are held in the core.", "Band gap (r²SCAN+rVV10): none, so it is a metal. The density of states at the Fermi level, averaged over about 0.1 eV, is 0.47 per eV per atom."]}, "run_times": {"this_calculation": ["Our DFT code, r²SCAN+rVV10 single point, 5 runs (6 atoms): from 6 s (7×7×7 k-mesh, spin-polarised, light settings) to 13 s (1,024 k-points) on 4 vCPUs (Intel Xeon), summing to 46 s.", "Our DFT code, r²SCAN+rVV10 relaxation (6 atoms, 7×7×7 k-mesh, 5 steps): 11 s on 4 vCPUs (Intel Xeon).", "Our DFT code, r²SCAN+rVV10 single point with band energies (6 atoms, 432 k-points, bands at 83 k-points): 12 s on 4 vCPUs (Intel Xeon).", "Together these used 4.6 vCPU-minutes."]}}